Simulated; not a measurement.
{"formula": "KPb2CeBr8", "space_group": "P2/m", "property": "refractive index and optical absorption", "method": {"name": "r²SCAN+U by independent particles, moved to HSE06's gap, without excitons, local fields, phonons or spin–orbit coupling", "program": "dft", "known_error": "We have no test on magnets, and in our tests on 54 other crystals with direct gaps over 1.2 eV, it missed the refractive index measured below the gap by 3% on average."}, "notes": ["In a magnet one shift for all transitions is crude, and those within an ion's own shell, which colour many such crystals, are missing. With Pb, spin–orbit coupling could lower the edge by anything from almost nothing to about 1.2 eV, and no value from this spectrum is corrected for that. If p, d or f levels of Pb form a band edge, spin–orbit coupling mixes them, which can brighten a weak or forbidden transition, though not one that parity forbids, and can shrink the spread between polarisations. r²SCAN+U misplaces the f levels of Ce, so the transitions from or to them are unreliable.", "Spin–orbit coupling, which is left out, splits a partly filled f shell, and may change the gap and this spectrum markedly.", "The onsets share the error of HSE06's gap. We have no test on such magnets, and in our tests on 44 magnetic insulators of 3d metals HSE06 missed the measured gap by 0.7 eV on average.", "Coordinates of k are in the reciprocal axes of the conventional cell.", "The remaining notes are on the crystal's structure and ground state.", "In our tests on UO₂, CeO₂ and CeF₃, the gap in r²SCAN+U was about 1 to 3 eV too narrow (against the measured gaps in Chen and Kaltsoyannis, J. Phys. Chem. C 126, 11426, 2022; Lukens et al., Chemical Science, 2023; and Itoh et al., Journal of Luminescence, 2009).", "r²SCAN+U can choose the wrong magnetic order, or give one to a crystal that really has none."], "caution": "The crystal's structure or ground state is in some doubt; see the notes after the results.", "values": {"refractive_index_at_long_wavelengths": 1.83, "electronic_permittivity": 3.35, "refractive_index_at_589_nm": 1.87, "refractive_index_at_589_nm_by_polarisation": {"at 40° from c": 1.84, "at 41° from a": 1.88, "along b": 1.89}, "birefringence_at_long_wavelengths": 0.048, "birefringence_at_589_nm": 0.052, "abbe_number": 29, "onset_of_direct_absorption_at_1_per_μm_eV": 4.88, "onset_above_band_gap_eV": 0.96, "onset_of_direct_absorption_at_10_per_μm_eV": 5.72, "direct_absorption_at_589_nm_per_μm": 0, "efficiency_of_an_ideal_solar_cell_0.5_μm_thick_by_direct_absorption_percent": 0.0}, "structure": {"cell": {"a": 6.888, "b": 9.216, "c": 7.233, "beta": 90.64}, "sites": [["K", "1a", 0, 0, 0], ["Pb", "2l", 0.5, 0.2449, 0.5], ["Ce", "1b", 0, 0.5, 0], ["Br", "2m", 0.2646, 0, 0.6354], ["Br", "2n", 0.243, 0.5, 0.6655], ["Br", "4o", 0.2482, 0.2724, 0.1533]], "relaxed_in": "r²SCAN+U (U = 1 eV on Ce)", "starting_structure": "a calculated one from the Alexandria database"}, "ground_state": {"method": "r²SCAN+U", "program": "dft", "energy_above_hull_meV_per_atom": 41, "magnetic_order": "ferromagnetic", "kind_of_order_is_decided_in_this_method": false}, "notes_on_the_results": {"notes": ["Every transition is moved up by 1.82 eV, which makes the least direct gap 3.92 eV, as in HSE06. That is also its band gap.", "The transition across r²SCAN+U's least direct gap, at the zone-boundary point k = (0.5, 0.5, −0.5), is forbidden or nearly so: its Kane energy 2|p|²/m is under 0.01 eV. The first transition at that point whose mean Kane energy is 1 eV or more lies 2.06 eV higher.", "Direct absorption that is under 1 per μm, but can still matter in a thick piece, begins at the least direct gap of 3.92 eV.", "Some polarisation reaches 1 per μm at 4.83 eV, and at 5.27 eV all of them do, a spread of 0.44 eV. The first polarisation lies at 36° from c and the last along b, 90° apart. In between, the strongest absorption falls back to 1.2 per μm, at 5.25 eV.", "Up to 11 eV, the mean ε₂, smoothed by 0.1 eV, has a peak of 7.1 at 7.3 eV.", "The remaining notes are on the crystal's structure and ground state.", "The magnetic order is undecided, since the lowest states are too close to rank with confidence."]}, "run_times": {"this_property": ["HSE06 single point with band energies (12 atoms, 20 k-points, bands at 7 k-points, spin-polarised): 6.9 min on 16 vCPUs (Intel Xeon).", "r²SCAN+U single point with independent-particle optics, 2 runs (12 atoms, 96 k-points, spin-polarised): 68 s (1 k-point for the optics, 38 empty bands) and 11 min (90 empty bands, k·p interpolation between the k-points) on 16 vCPUs (Intel Xeon).", "Together these used 5.1 vCPU-hours."]}}